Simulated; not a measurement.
{"defect": "a vacancy of N", "passivant": "2 H", "place": "3.4 Å into the amorphous Si₃N₄ from interface 1, the Ga face, (0001), of GaN under Si₃N₄", "stack": "Si₃N₄ on the polar faces of GaN", "series": ["the passivants of one N vacancy (at N262, a vacancy of N) in a stack of Si₃N₄ on the polar faces of GaN, by the passivant", "2 H at the N vacancy of amorphous Si₃N₄ in a stack of Si₃N₄ on the polar faces of GaN, by its depth at interface 1, the Ga face, (0001), of GaN under Si₃N₄", "2 H, at the vacancy that N262 leaves in a stack of Si₃N₄ on the polar faces of Al₀.₂₅Ga₀.₇₅N, and in stacks of the same bonding, by the channel's share of Al"], "model": "The clean cell has 292 atoms and is 11.5 × 11.5 Å in the plane. It repeats 12 Å of GaN and 11 Å of amorphous Si₃N₄, with no vacuum. In the plane the GaN has r²SCAN's lattice constant (a = 3.184 Å). The film is one small network of about 3.0 g/cm³, which stands in for the glass. 10% of its atoms are H, which its band edges and permittivity leave out. Interface 1 has 13 Ga–N bonds to the film. Interface 2 has seven N–Si bonds to the film, with three threefold N atoms left unbonded to it. Both faces' bonding was chosen by counting electrons, to fill every bond and to offset the crystal's polarisation. In r²SCAN the highest filled level, which lies mostly on N in the film, is 0.4 eV over the channel's valence edge. The cell has one twofold N atom, five fourfold N atoms and one fivefold Si atom. The cell is one of 48 networks that were annealed by switching bonds under a model of springs, with 21 H atoms on chosen sorts of site. The learned potential PET-MAD relaxed the lowest, and r²SCAN chose among eight for a low energy, a clean gap, a small field in the channel and a usual density. The cell was aged until 47 anneals and pushes with PET-MAD proposed nothing that r²SCAN put 0.01 eV lower. r²SCAN then relaxed its atoms and its period. A real interface has many local structures, and this is only one.", "method": "Plane-wave PAW DFT in our DFT code, with waves that fade out about a cutoff of 510 eV and end at 561, the one k-point (¼, ¼, ¼) and 0.01 eV of Gaussian smearing. The meta-GGA r²SCAN and the screened hybrid HSE06 each relaxed all the atoms, at a fixed lattice. The learned potential PET-MAD, which knows no charge, relaxed 72 starts of the bare defect and 60 with the passivant, and proposed their forms. Rough neutral single points, and then the relaxed states' orbitals, suggested which charges could be stable with the Fermi level between about 0.2 and 4.8 eV on HSE06's scale below. No charge past ±4 was tried, nor past ±2 in a cell that differs from the clean one only by an O atom or an added H. r²SCAN relaxed the likeliest forms, and any that were built by rule, with the charge +3, +2, +1, 0, −1 or −2 when bare and +3, +2, +1, 0, −1, −2 or −3 with the passivant. In each charge that the bare defect or the passivated one held, it also relaxed any new form among the lowest two that another learned potential found from those forms and 32 or more distortions. For the bare and the passivated defect that search had two rounds, whose starts and forms are counted together, repeats included. The second had more and other distortions, and handed up to twice as many forms to r²SCAN. The search also started again from lower forms that other searches of this cell had reached. In the end, in the model of the images, one Gaussian and its dipole were replaced, unless that gave a lower energy, by three Gaussian charges of either sign, at the defect's centre and 4 Å above and below it, which add up to its own and are fitted to the far atoms' potential. The forms were then ranked again. HSE06 relaxed the lowest of them, and further starts. Each charge's lowest state was then solved again with a free spin and a search for lower electronic states. A charge counts only if it stays at the defect, and its periodic images are removed by this study's own solution of Komsa and Pasquarello's model for layered dielectrics. The single points are only of the charges that HSE06 holds. So small a cell can't show a shallow level. A layer's band edges are calculated apart, in the same functional on a k-mesh, and lined up by the potential at its inner atoms. They are the bulk material's, and lack a thin layer's confinement, though a monolayer's are those of the lone sheet. A crystal's have r²SCAN's shift from spin–orbit coupling, which nothing else has, and a glass's lie in the tails of its bands. No energy has vibrations or temperature.", "known_errors": "Against 10 measured activation energies of H₂'s reaction with dangling bonds and of the H's loss, with zero-point terms, HSE06 was 0.35 eV off on average (16% of their size). That missed our marks, but beat predicting no change between like cases. The others' mean misses were: HISS 0.36 eV (17%), r²SCAN 0.39 eV (18%). At the Si and Ge of a channel, its barriers counted from H₂ in the gas were on average 0.33 eV too low (21%), and its energies to free an H atom 0.48 eV too high (18%). Some of the measured barriers count from H₂ dissolved in the oxide, which could move that first error by 0.1 eV (6%) either way. Those are all in Si, SiGe, SiC or SiO₂, and no other material's, passivant's or step's energy was checked. r²SCAN's anharmonic X–H stretches were on average 2.6% from 12 measured ones, some of them on free surfaces. That failed our check, as it did no better between like cases than predicting no change. Against 10 measured levels of dangling bonds at Si and SiC under SiO₂, HSE06 was 0.58 eV off on average (28% of the gap). That failed our check, as it did no better between like cases than predicting no change. On Si its +1/0 levels were on average 0.31 eV too low (28%), and its 0/−1 levels 0.13 eV too high (12%). On SiC those of a C adatom over a second-layer C, which may not be the measured centre, were 2.01 eV too high (62%). On the hollow site, which was tried afterwards, its +1/0 level was 0.43 eV too low (13%), and its 0/−1 level 0.92 eV too high (28%). Against 46 measured levels of main-group defects in bulk crystals, placed in the middle of such stacks' channels, HSE06 gave a value for 43, and was 0.13 eV off on average (7% of the gap). That missed our marks, but beat predicting no change between like cases. Against 24 measured levels of transition metals placed likewise, HSE06 was 0.18 eV off on average (13% of the gap). That passed our check. Against 9 measured levels in insulators, which are less surely assigned, HSE06 gave a value for 7, and was 0.54 eV off on average (8% of the insulator's calculated gap), mostly too low. That missed our marks, but beat predicting no change between like cases. Against 36 measured valence offsets at insulators, HSE06 was 0.73 eV off on average (36% of their size), mostly too low. That missed our marks, but beat predicting no change between like cases. HSE06's isotropic hyperfine couplings were a median of 22% from 9 measured ones. That missed our marks, but beat predicting no change between like cases. This stack's HSE06 barrier for holes from amorphous Si₃N₄ into GaN, at its (0001) face, is 0.10 eV (23%) over the median of 4 laboratories' measurements, which span 1.6 eV. This stack's HSE06 barrier for holes from GaN into amorphous Si₃N₄, at its (000-1) face, is 0.51 eV (11% of the latter layer's calculated gap) under the median of 2 laboratories' measurements. At the nitride's K centre (a dangling bond on Si with three N behind it), HSE06 had the neutral's spin on that Si, as measured, at 6 of 6 sites, and the measured negative U at 2 of 6 sites (with no value at 1). The mean of its two levels was 1.22 eV too low (27% of the gap). This is no independent check. A 4×4 k-mesh moved r²SCAN's formation energies of seven defects by up to 0.03 eV (about 1%) in a stack on Si that is 12 Å wide, and a Si vacancy's by 0.18 eV (about 5%) in one of 11 Å. The search for forms had one round unless the method says two, and it can miss a lower one, above all in a glass. After one round, a harder search put some charge over 0.1 eV lower in r²SCAN in 18 of 70 random defects, by 0.55 eV on average (19% of those formation energies) and up to 1.3. After two, a third round did so in 8 of 50 others, by 0.47 eV on average (23% of those formation energies) and up to 1.0. A state with fewer than two unpaired electrons had our DFT code's light search for lower electronic states, and its standard one lowered none of 180 such states. In 139 defects, VASP's r²SCAN levels on the same structures differed by 0.02 eV on average (0.8% of the first layer's HSE06 gap). In 73 cases drawn at random, a wider search from another seed found a passivated form over 0.1 eV lower in r²SCAN for 21, by up to 3.44 eV (74% of its binding energy). In 69 cases, VASP's r²SCAN binding energy on the same structures differed by 0.03 eV on average (0.5%).", "notes": ["In HSE06's charge +3 the passivant has left the vacancy's neighbours, and bonds only to N253 and N284. That charge's energies and levels are those of the open vacancy with the passivant beside it.", "In HSE06's charge +2 the passivant has left the vacancy's neighbours, and bonds only to N253 and N284. That charge's energies and levels are those of the open vacancy with the passivant beside it.", "The lone interstitial: In HSE06's charge +1 it brings the new bonds N175–H293 and Si224–N239.", "In HSE06 the valence band of amorphous Si₃N₄ reaches into the gap of GaN, to 0.43 eV, so a level or a Fermi level under that lies in that band.", "Bare: The defect may have further levels in its own layer's wider gap, since a charge whose orbital lies in the bands of GaN can't be kept on it here.", "With the passivant: In HSE06 these atoms have left their sites in the clean stack, by up to 1.5 Å: in charge +1, Si225. The energies and levels of such a charge include that rearrangement.", "With the passivant: In HSE06's charge −1 one of the stack's own H atoms has left its bond (N155–H156), which makes another defect. Its energy and levels include that reaction.", "With the passivant: The defect may have further levels in its own layer's wider gap, since a charge whose orbital lies in the bands of GaN can't be kept on it here.", "With the passivant: A level within about 1 eV of an edge of amorphous Si₃N₄ may be that of a carrier which the glass traps by itself, beside the defect."], "conventions": "Edges, levels and orbitals count from each functional's own valence edge of GaN, where that layer comes nearest to the bare defect, though a lone interstitial inside that layer counts from the edge at its own place. A built-in field makes that edge vary with depth, which moves any energy that changes the charge. A binding energy is what it takes to remove the passivant, and a reaction energy is negative where passivation gives energy off. An energy at an edge or at mid-gap has the Fermi level there in GaN, and each defect in its lowest held charge. Atoms keep their numbers in the clean stack, added ones follow those, and z runs across the layers. Each near atom is at its periodic image nearest the defect, so a bond may cross the cell's edge. An IAO charge is an atom's charge in our DFT code's intrinsic atomic orbitals.", "band_edges_eV": {"HSE06": {"GaN": {"valence": 0.0, "conduction": 3.21}, "amorphous Si₃N₄": {"valence": 0.43, "conduction": 4.88}}, "HISS": {"GaN": {"valence": 0.0, "conduction": 4.06}, "amorphous Si₃N₄": {"valence": 0.35, "conduction": 5.62}}, "TASK": {"GaN": {"valence": 0.0, "conduction": 3.11}, "amorphous Si₃N₄": {"valence": 0.5, "conduction": 5.01}}, "r²SCAN": {"GaN": {"valence": 0.0, "conduction": 2.36}, "amorphous Si₃N₄": {"valence": 0.51, "conduction": 4.06}}, "G₀W₀ from HSE06, in the bulk crystal, on HSE06's scale, with no like correction to the defect's levels": {"known_error": "G₀W₀'s edges aren't shown to be better than the hybrids'. It has no vertex terms or vibrations, its gap of Si is 1.41 eV, or 26% over the 1.12 measured at room temperature, and a start from r²SCAN made seven crystals' gaps 6 to 15% narrower.", "GaN": {"valence": -0.8, "conduction": 3.11}}}, "binding_energy_eV": {"against 2 free H atoms": {"with both in charge +1": {"HSE06": 5.44, "HISS": 5.66, "r²SCAN": 5.43}, "with both in charge 0": {"HSE06": 5.1, "HISS": 5.46, "r²SCAN": 5.19}, "with both in charge −1": {"HSE06": 5.5, "HISS": 5.81, "r²SCAN": 5.61}, "at the valence edge": {"HSE06": 7.99, "HISS": 8.84, "r²SCAN": 6.86}, "at mid-gap": {"HSE06": 5.44, "HISS": 5.66, "r²SCAN": 5.43}, "at the conduction edge": {"HSE06": 5.5, "HISS": 5.81, "r²SCAN": 5.32}}, "against 2 separate atoms of interstitial H, as found at one place 1.8 Å into the amorphous Si₃N₄": {"at the valence edge, where HSE06 gives that the charge +1": {"HSE06": -3.46, "r²SCAN": -3.46}, "at mid-gap, where HSE06 gives that the charge +1": {"HSE06": -2.8, "r²SCAN": -2.52}}}, "reaction_energy_at_mid-gap_eV": {"exchanging atoms with H₂ molecules": {"HSE06": -0.91, "HISS": -1.14, "r²SCAN": -0.76}}, "effect on the gap of GaN": {"bare, it has a deep level in the gap; with the passivant, it has a deep level in the gap, but in charge +3 the passivant has left the vacancy": ["HSE06", "HISS", "TASK", "r²SCAN"]}, "lowest_held_charges_as_the_Fermi_level_rises_through_that_gap": {"bare": {"HSE06": ["+1", "0", "−1"], "HISS": ["+1", "0", "−1"], "TASK": ["+1", "0", "−1"], "r²SCAN": ["+1", "0"]}, "passivated": {"HSE06": ["+3", "+1", "−1"], "HISS": ["+3", "+1", "−1"], "TASK": ["+3", "+1", "0", "−1"], "r²SCAN": ["+3", "+1", "−1"]}}, "charge_transition_levels_eV": {"bare": {"+1/0": {"HSE06": 2.7, "HISS": 3.19, "TASK": 2.36, "r²SCAN": 2.07}, "0/−1": {"HSE06": 3.14, "HISS": 3.68, "TASK": 2.89, "r²SCAN": 2.65}}, "passivated": {"+3/+2, which are never the lowest together in HSE06": {"HSE06": 1.8, "HISS": 2.28, "TASK": 1.3, "r²SCAN": 1.09}, "+3/+1": {"HSE06": 1.27, "HISS": 1.59, "TASK": 0.75, "r²SCAN": 0.71}, "+2/+1, which are never the lowest together in HSE06": {"HSE06": 0.75, "HISS": 0.89, "TASK": 0.2, "r²SCAN": 0.34}, "+1/0, which are never the lowest together in HSE06": {"HSE06": 3.05, "HISS": 3.39, "TASK": 2.4, "r²SCAN": 2.31}, "+1/−1": {"HSE06": 2.89, "HISS": 3.36, "TASK": 2.52, "r²SCAN": 2.27}, "0/−1, which are never the lowest together in HSE06": {"HSE06": 2.73, "HISS": 3.33, "TASK": 2.64, "r²SCAN": 2.23}}}, "agreement_of_the_functionals": {"spread_of_the_binding_energy_at_mid-gap": "0.23 eV, or 4% of HSE06's binding energy", "all_give_the_reaction_with_the_elements_one_sign": true}, "bare_at_mid-gap_in_HSE06": [{"charge": "+1", "net_spin_moment_mu_B": 0, "atoms": [{"atom": "Si202", "bonds_angstrom": {"N247": 1.725, "N289": 1.738, "N284": 1.753}, "bond_angles_degrees": [99.9, 101.0, 109.4], "iao_charge": 1.11, "iao_charge_in_the_clean_stack": 1.49}, {"atom": "Si225", "bonds_angstrom": {"N287": 1.708, "N255": 1.752, "N275": 1.786}, "bond_angles_degrees": [99.2, 100.3, 112.7], "iao_charge": 1.13, "iao_charge_in_the_clean_stack": 1.5}, {"atom": "Si198", "bonds_angstrom": {"N243": 1.668, "N253": 1.671, "N238": 1.679}, "bond_angles_degrees": [113.4, 117.9, 125.5], "iao_charge": 1.43, "iao_charge_in_the_clean_stack": 1.47}], "distances_across_the_defect_angstrom": {"Si202–Si225": 2.7, "Si202–Si198": 3.21, "Si225–Si198": 3.43}, "largest_move_of_a_host_atom_angstrom": {"within 5 Å": 0.4, "beyond": 0.07}, "localised_orbitals": [{"eV": 3.6, "spin": "both", "filling": 0.0, "share_on_the_near_atoms": 0.52, "largest_shares": {"Si198": 0.21, "Si225": 0.07, "Si202": 0.05, "N238": 0.04}}, {"eV": 4.21, "spin": "both", "filling": 0.0, "share_on_the_near_atoms": 0.61, "largest_shares": {"Si202": 0.21, "Si225": 0.18, "N275": 0.05, "N289": 0.03}}], "included_correction_for_periodic_images_eV": 0.14}], "passivated_in_HSE06": [{"charge": "+3", "net_spin_moment_mu_B": 0, "atoms": [{"atom": "H293", "bonds_angstrom": {"N253": 1.024}, "iao_charge": 0.31}, {"atom": "H294", "bonds_angstrom": {"N284": 1.046}, "iao_charge": 0.34}, {"atom": "Si202", "bonds_angstrom": {"N289": 1.73, "N247": 1.747, "N284": 1.849, "Si198": 2.563}, "bond_angles_degrees": [84.1, 98.3, 100.7, 107.1, 107.9, 147.7], "iao_charge": 1.03, "iao_charge_in_the_clean_stack": 1.49}, {"atom": "Si225", "bonds_angstrom": {"N255": 1.666, "N287": 1.685, "N275": 1.689, "N245": 1.857}, "bond_angles_degrees": [89.7, 92.5, 102.1, 107.6, 109.7, 139.8], "iao_charge": 1.49, "iao_charge_in_the_clean_stack": 1.5}, {"atom": "Si198", "bonds_angstrom": {"N243": 1.711, "N238": 1.724, "N253": 1.828, "Si202": 2.563}, "bond_angles_degrees": [78.8, 102.7, 106.0, 118.6, 119.5, 129.6], "iao_charge": 1.14, "iao_charge_in_the_clean_stack": 1.47}], "distances_across_the_defect_angstrom": {"Si202–Si198": 2.56, "Si202–Si225": 3.8, "Si225–Si198": 4.01}, "new_bonds_angstrom": {"Si198–Si202": 2.56, "Si225–N245": 1.86, "N253–H293": 1.02, "N284–H294": 1.05}, "largest_move_of_a_host_atom_angstrom": {"within 5 Å": 1.0, "beyond": 0.72}, "localised_orbitals": [{"eV": 3.57, "spin": "both", "filling": 0.0, "share_on_the_near_atoms": 0.49, "largest_shares": {"Si202": 0.17, "Si198": 0.17, "N243": 0.04, "N289": 0.04}}, {"eV": 4.06, "spin": "both", "filling": 0.0, "share_on_the_near_atoms": 0.38, "largest_shares": {"Si225": 0.17, "N275": 0.06, "Si202": 0.06, "Si198": 0.05}}], "included_correction_for_periodic_images_eV": 1.0}, {"charge": "+2", "net_spin_moment_mu_B": 1, "atoms": [{"atom": "H293", "bonds_angstrom": {"N253": 1.024}, "iao_charge": 0.31}, {"atom": "H294", "bonds_angstrom": {"N284": 1.046}, "iao_charge": 0.33}, {"atom": "Si202", "bonds_angstrom": {"N289": 1.751, "N247": 1.753, "N284": 1.884, "Si198": 2.614}, "bond_angles_degrees": [81.8, 95.8, 99.1, 105.5, 105.7, 153.4], "iao_charge": 1.02, "iao_charge_in_the_clean_stack": 1.49}, {"atom": "Si225", "bonds_angstrom": {"N287": 1.705, "N255": 1.734, "N275": 1.779}, "bond_angles_degrees": [99.0, 103.3, 116.8], "iao_charge": 1.09, "iao_charge_in_the_clean_stack": 1.5}, {"atom": "Si198", "bonds_angstrom": {"N243": 1.702, "N238": 1.715, "N253": 1.827, "Si202": 2.614}, "bond_angles_degrees": [80.0, 103.9, 108.8, 113.9, 118.2, 130.9], "iao_charge": 1.14, "iao_charge_in_the_clean_stack": 1.47}], "distances_across_the_defect_angstrom": {"Si202–Si198": 2.61, "Si202–Si225": 2.84, "Si225–Si198": 3.34}, "new_bonds_angstrom": {"N253–H293": 1.02, "N284–H294": 1.05}, "largest_move_of_a_host_atom_angstrom": {"within 5 Å": 0.25, "beyond": 0.15}, "hirshfeld_spins": {"Si225": 0.35, "Si198": 0.18, "Si202": 0.09, "N255": 0.06}, "hyperfine_couplings_MHz": [{"atom": "Si225", "isotope": "Si-29", "isotropic": -704.8, "principal_values": [-793.2, -661.4, -659.6]}, {"atom": "Si198", "isotope": "Si-29", "isotropic": -293.5, "principal_values": [-341.3, -270.0, -269.1]}, {"atom": "Si202", "isotope": "Si-29", "isotropic": 88.7, "principal_values": [72.8, 89.3, 103.9]}, {"atom": "N255", "isotope": "N-14", "isotropic": 19.8, "principal_values": [16.6, 16.9, 25.9]}], "localised_orbitals": [{"eV": 0.79, "spin": "up", "filling": 1.0, "share_on_the_near_atoms": 0.71, "largest_shares": {"Si225": 0.29, "Si198": 0.15, "Si202": 0.1, "N255": 0.07}}, {"eV": 2.61, "spin": "down", "filling": 0.0, "share_on_the_near_atoms": 0.73, "largest_shares": {"Si225": 0.28, "Si198": 0.17, "Si202": 0.12, "N255": 0.05}}, {"eV": 3.51, "spin": "up", "filling": 0.0, "share_on_the_near_atoms": 0.37, "largest_shares": {"Si202": 0.12, "Si198": 0.09, "Si225": 0.04, "N289": 0.03}}, {"eV": 3.66, "spin": "up", "filling": 0.0, "share_on_the_near_atoms": 0.36, "largest_shares": {"Si202": 0.12, "Si198": 0.09, "Si225": 0.04, "N289": 0.03}}]}, {"charge": "+1", "net_spin_moment_mu_B": 0, "atoms": [{"atom": "H293", "bonds_angstrom": {"Si202": 1.469}, "iao_charge": -0.16}, {"atom": "H294", "bonds_angstrom": {"N255": 1.012}, "iao_charge": 0.32}, {"atom": "Si202", "bonds_angstrom": {"H293": 1.469, "N289": 1.69, "N247": 1.714, "N284": 1.735}, "bond_angles_degrees": [103.3, 105.8, 107.2, 107.4, 110.3, 121.8], "iao_charge": 1.27, "iao_charge_in_the_clean_stack": 1.49}, {"atom": "Si225", "bonds_angstrom": {"N275": 1.722, "N287": 1.724, "N169": 1.888, "Si198": 2.435}, "bond_angles_degrees": [93.8, 96.9, 101.2, 103.7, 112.0, 141.2], "iao_charge": 1.02, "iao_charge_in_the_clean_stack": 1.5}, {"atom": "Si198", "bonds_angstrom": {"N243": 1.73, "N253": 1.733, "N238": 1.754, "Si225": 2.435}, "bond_angles_degrees": [89.8, 95.8, 105.4, 111.2, 115.6, 136.8], "iao_charge": 1.15, "iao_charge_in_the_clean_stack": 1.47}, {"atom": "N255", "bonds_angstrom": {"H294": 1.012, "Si197": 1.627, "Si207": 1.71}, "bond_angles_degrees": [111.9, 114.9, 117.4], "iao_charge": -1.04, "iao_charge_in_the_clean_stack": -1.11}], "distances_across_the_defect_angstrom": {"Si225–Si198": 2.43, "Si202–Si198": 3.17, "Si202–Si225": 3.44}, "new_bonds_angstrom": {"N169–Si225": 1.89, "Si198–Si225": 2.43, "Si202–H293": 1.47, "N255–H294": 1.01}, "broken_bonds_angstrom": {"Si225–N255": 3.58}, "largest_move_of_a_host_atom_angstrom": {"within 5 Å": 1.52, "beyond": 0.57}, "included_correction_for_periodic_images_eV": 0.11, "near_atoms_angstrom": {"H293": [-0.2, 0.91, 0.11], "Si225": [0.8, -1.45, 0.35], "Si198": [-0.16, -0.61, -1.72], "Si202": [-1.58, 1.02, 0.6], "H294": [1.16, 0.78, 1.91], "N287": [0.69, -1.25, 2.06], "N253": [1.4, -0.05, -2.22], "N238": [-1.52, 0.41, -2.18], "N275": [2.49, -1.27, 0.03], "N284": [-2.83, -0.07, 0.1], "N247": [-1.51, 1.09, 2.31], "H166": [-1.86, -1.7, 1.98], "N243": [-0.51, -2.17, -2.39], "N255": [1.9, 1.3, 2.36], "N289": [-2.14, 2.52, 0.06], "N169": [0.67, -3.26, -0.17], "H156": [0.68, 3.16, -1.32], "N242": [2.06, 2.9, -0.08], "H170": [-0.2, -3.68, 0.17], "Si208": [0.64, -3.27, -1.96], "Si197": [2.58, 2.52, 1.54], "Si207": [1.52, 1.66, 3.99]}}, {"charge": "0", "net_spin_moment_mu_B": 1, "atoms": [{"atom": "H293", "bonds_angstrom": {"Si198": 1.488}, "iao_charge": -0.19}, {"atom": "H294", "bonds_angstrom": {"Si225": 1.476}, "iao_charge": -0.13}, {"atom": "Si202", "bonds_angstrom": {"N289": 1.712, "N284": 1.743, "N247": 1.75}, "bond_angles_degrees": [102.7, 103.3, 110.5], "iao_charge": 1.09, "iao_charge_in_the_clean_stack": 1.49}, {"atom": "Si225", "bonds_angstrom": {"H294": 1.476, "N287": 1.714, "N275": 1.744, "N255": 1.753}, "bond_angles_degrees": [100.9, 101.4, 101.7, 112.6, 118.7, 122.2], "iao_charge": 1.25, "iao_charge_in_the_clean_stack": 1.5}, {"atom": "Si198", "bonds_angstrom": {"H293": 1.488, "N243": 1.719, "N253": 1.738, "N238": 1.743}, "bond_angles_degrees": [99.7, 108.9, 109.4, 110.4, 111.0, 116.2], "iao_charge": 1.26, "iao_charge_in_the_clean_stack": 1.47}], "distances_across_the_defect_angstrom": {"Si202–Si198": 3.04, "Si202–Si225": 3.25, "Si225–Si198": 3.47}, "new_bonds_angstrom": {"Si198–H293": 1.49, "Si225–H294": 1.48}, "largest_move_of_a_host_atom_angstrom": {"within 5 Å": 0.35, "beyond": 0.2}, "hirshfeld_spins": {"Si202": 0.44, "Si225": 0.09}, "hyperfine_couplings_MHz": [{"atom": "Si202", "isotope": "Si-29", "isotropic": -1086.2, "principal_values": [-1207.2, -1025.8, -1025.7]}, {"atom": "Si225", "isotope": "Si-29", "isotropic": -215.8, "principal_values": [-244.3, -202.0, -201.0]}, {"atom": "H294", "isotope": "H-1", "isotropic": -29.3, "principal_values": [-50.8, -46.6, 9.5]}, {"atom": "H293", "isotope": "H-1", "isotropic": 25.2, "principal_values": [16.6, 19.3, 39.6]}], "localised_orbitals": [{"eV": 2.01, "spin": "up", "filling": 1.0, "share_on_the_near_atoms": 0.88, "largest_shares": {"Si202": 0.33, "H294": 0.14, "H293": 0.07, "N247": 0.06}}, {"eV": 4.29, "spin": "down", "filling": 0.0, "share_on_the_near_atoms": 0.81, "largest_shares": {"Si202": 0.3, "H294": 0.14, "H293": 0.07, "Si225": 0.06}}], "included_correction_for_periodic_images_eV": 0.0}, {"charge": "−1", "net_spin_moment_mu_B": 0, "atoms": [{"atom": "H293", "bonds_angstrom": {"Si202": 1.424}, "iao_charge": -0.16}, {"atom": "H294", "bonds_angstrom": {"N255": 1.022}, "iao_charge": 0.3}, {"atom": "Si202", "bonds_angstrom": {"H293": 1.424, "N289": 1.678, "N247": 1.719, "N284": 1.723}, "bond_angles_degrees": [98.3, 105.4, 109.2, 109.6, 116.3, 116.8], "iao_charge": 1.28, "iao_charge_in_the_clean_stack": 1.49}, {"atom": "Si225", "bonds_angstrom": {"N255": 1.717, "N287": 1.744, "N275": 1.745, "Si198": 2.522}, "bond_angles_degrees": [96.0, 102.1, 103.7, 110.7, 111.9, 131.2], "iao_charge": 1.06, "iao_charge_in_the_clean_stack": 1.5}, {"atom": "Si198", "bonds_angstrom": {"N243": 1.735, "N253": 1.747, "N238": 1.789, "Si225": 2.522}, "bond_angles_degrees": [81.7, 101.2, 109.1, 115.5, 118.7, 128.8], "iao_charge": 1.1, "iao_charge_in_the_clean_stack": 1.47}, {"atom": "N155", "bonds_angstrom": {"Si215": 1.724, "Si231": 1.801, "Ga150": 2.028}, "bond_angles_degrees": [85.8, 129.6, 130.1], "iao_charge": -1.02, "iao_charge_in_the_clean_stack": -0.91}, {"atom": "H156", "bonds_angstrom": {"N242": 1.015}, "iao_charge": 0.31, "iao_charge_in_the_clean_stack": 0.32}, {"atom": "Si197", "bonds_angstrom": {"N255": 1.727, "N285": 1.739, "N277": 1.811, "Si207": 2.258}, "bond_angles_degrees": [93.1, 100.4, 100.6, 108.0, 118.1, 137.3], "iao_charge": 1.06, "iao_charge_in_the_clean_stack": 1.48}], "distances_across_the_defect_angstrom": {"Si225–Si198": 2.52, "Si202–Si198": 3.13, "Si202–Si225": 3.13}, "new_bonds_angstrom": {"H156–N242": 1.01, "Si197–Si207": 2.26, "Si198–Si225": 2.52, "Si202–H293": 1.42, "N255–H294": 1.02}, "broken_bonds_angstrom": {"N155–H156": 1.82, "Si197–N242": 2.74, "Si207–N255": 3.08}, "largest_move_of_a_host_atom_angstrom": {"within 5 Å": 1.09, "beyond": 0.61}, "localised_orbitals": [{"eV": 0.77, "spin": "both", "filling": 1.0, "share_on_the_near_atoms": 0.72, "largest_shares": {"Si225": 0.16, "Si198": 0.13, "H293": 0.1, "N275": 0.08}}], "included_correction_for_periodic_images_eV": 0.11}], "hydrogen's_vibrations_in_r²SCAN": {"charge": "+1", "stretches_with_only_that_bond's_atoms_moving_per_cm": [{"bond": "Si202–H293", "length_angstrom": 1.468, "with_H": {"harmonic": 2258, "anharmonic_fundamental": 2184}, "with_D": {"harmonic": 1624, "anharmonic_fundamental": 1586}}, {"bond": "N255–H294", "length_angstrom": 1.013, "with_H": {"harmonic": 3490, "anharmonic_fundamental": 3323}, "with_D": {"harmonic": 2551, "anharmonic_fundamental": 2461}}], "harmonic_modes_of_its_H_with_all_other_atoms_held_per_cm": [461, 853, 889, 1025, 2227, 3379], "their_zero_point_energy_eV": {"H": 0.548, "D": 0.387}}, "higher_forms_with_the_passivant": {"charge +3": {"HSE06": [{"eV_higher": 0.06, "net_spin_moment_mu_B": 0, "new_bonds_angstrom": {"N133–Si198": 1.9, "Si202–H294": 1.48, "Si225–N245": 1.87, "N253–H293": 1.02}}], "r²SCAN": [{"eV_higher": 0.07, "net_spin_moment_mu_B": 0, "new_bonds_angstrom": {"N133–Si198": 1.91, "Si202–H294": 1.49, "Si225–N245": 1.88, "N253–H293": 1.02}}, {"eV_higher": 0.2, "net_spin_moment_mu_B": 0, "new_bonds_angstrom": {"Si202–H294": 1.61, "Si225–N245": 1.85, "N253–H293": 1.03}}, {"eV_higher": 0.24, "net_spin_moment_mu_B": 0, "new_bonds_angstrom": {"N133–Si198": 1.89, "Si202–H294": 1.73, "Si225–H294": 1.72, "N253–H293": 1.02}}, {"eV_higher": 0.53, "net_spin_moment_mu_B": 0, "new_bonds_angstrom": {"N133–Si198": 1.99, "Si202–Si225": 2.54, "N275–H294": 1.03, "N284–H293": 1.05}}, {"eV_higher": 0.58, "net_spin_moment_mu_B": 0, "new_bonds_angstrom": {"N133–Si198": 1.91, "Si202–H294": 1.48, "Si225–N245": 1.89, "N238–H293": 1.01}}, {"eV_higher": 0.95, "net_spin_moment_mu_B": 0, "new_bonds_angstrom": {"N133–Si198": 1.9, "Si202–Si225": 2.61, "N238–H293": 1.01, "N287–H294": 1.04}}]}, "charge +2": {"HSE06": [{"eV_higher": 0.26, "net_spin_moment_mu_B": 1, "new_bonds_angstrom": {"Si225–H294": 1.51, "N253–H293": 1.02}}], "r²SCAN": [{"eV_higher": 0.2, "net_spin_moment_mu_B": 1, "new_bonds_angstrom": {"Si225–H294": 1.51, "N253–H293": 1.03}}, {"eV_higher": 0.41, "net_spin_moment_mu_B": 1, "new_bonds_angstrom": {"Si198–H294": 1.67, "Si202–H294": 1.69, "N253–H293": 1.03}}, {"eV_higher": 0.49, "net_spin_moment_mu_B": 1, "new_bonds_angstrom": {"H156–N242": 1.03, "Si225–H294": 1.51, "N253–H293": 1.02}, "broken_bonds_angstrom": {"N155–H156": 2.02}}, {"eV_higher": 0.74, "net_spin_moment_mu_B": 1, "new_bonds_angstrom": {"Si202–Si225": 2.61, "N275–H294": 1.03, "N284–H293": 1.05}}, {"eV_higher": 0.9, "net_spin_moment_mu_B": 1, "new_bonds_angstrom": {"Si225–H294": 1.53, "N238–H293": 1.02}}, {"eV_higher": 0.93, "net_spin_moment_mu_B": 1, "new_bonds_angstrom": {"N173–Si212": 1.83, "Si198–H293": 1.73, "Si202–H293": 1.58, "Si225–N247": 1.76, "Si225–H294": 1.45}, "broken_bonds_angstrom": {"Si212–N247": 3.48, "Si225–N275": 2.99}}, {"eV_higher": 1.35, "net_spin_moment_mu_B": 1, "new_bonds_angstrom": {"N275–H293": 1.03, "N287–H294": 1.04}}, {"eV_higher": 1.62, "net_spin_moment_mu_B": 1, "new_bonds_angstrom": {"Si198–Si202": 2.59, "N247–H294": 1.02, "N287–H293": 1.04}}]}, "charge +1": {"HSE06": [{"eV_higher": 0.16, "net_spin_moment_mu_B": 0, "new_bonds_angstrom": {"Si198–Si202": 2.5, "Si225–H294": 1.45, "N253–H293": 1.02}}], "r²SCAN": [{"eV_higher": 0.08, "net_spin_moment_mu_B": 0, "new_bonds_angstrom": {"Si198–Si202": 2.5, "Si225–H294": 1.44, "N253–H293": 1.03}}, {"eV_higher": 0.29, "net_spin_moment_mu_B": 0, "new_bonds_angstrom": {"Si198–H293": 1.72, "Si202–H293": 1.62, "Si225–H294": 1.45}}, {"eV_higher": 0.45, "net_spin_moment_mu_B": 0, "new_bonds_angstrom": {"Si198–H293": 1.5, "Si202–H294": 1.79, "Si225–H294": 1.62}}, {"eV_higher": 0.5, "net_spin_moment_mu_B": 0, "new_bonds_angstrom": {"Si198–Si202": 2.55, "Si225–H294": 1.45, "N284–H293": 1.05}}, {"eV_higher": 1.08, "net_spin_moment_mu_B": 0, "new_bonds_angstrom": {"Si198–Si202": 2.5, "Si202–Si225": 2.5, "N253–H293": 1.03, "N284–H294": 1.04}}, {"eV_higher": 1.12, "net_spin_moment_mu_B": 0, "new_bonds_angstrom": {"N173–Si212": 1.84, "Si198–H293": 1.7, "Si202–H293": 1.6, "Si225–N247": 1.8, "Si225–H294": 1.43}, "broken_bonds_angstrom": {"Si212–N247": 3.44, "Si225–N275": 2.75}}, {"eV_higher": 2.3, "net_spin_moment_mu_B": 0, "new_bonds_angstrom": {"Si198–Si202": 2.44, "Si202–Si225": 2.47, "N247–H294": 1.04, "N284–H293": 1.04}}, {"eV_higher": 2.55, "net_spin_moment_mu_B": 0, "new_bonds_angstrom": {"Si198–Si202": 2.5, "N275–H293": 1.03, "N287–H294": 1.04}}, {"eV_higher": 2.88, "net_spin_moment_mu_B": 0, "new_bonds_angstrom": {"Si198–Si202": 2.43, "Si202–Si225": 2.56, "N247–H293": 1.05, "N275–H294": 1.03}}]}, "charge 0": {"r²SCAN": [{"eV_higher": 0.1, "net_spin_moment_mu_B": 1, "new_bonds_angstrom": {"Si198–H293": 1.49, "Si202–H294": 1.48}}, {"eV_higher": 0.84, "net_spin_moment_mu_B": 1, "new_bonds_angstrom": {"Si198–Si202": 2.5, "Si225–H294": 1.46, "N253–H293": 1.02}}, {"eV_higher": 0.93, "net_spin_moment_mu_B": 1, "new_bonds_angstrom": {"H156–N242": 1.02, "Si197–Si207": 2.26, "Si202–H293": 1.52, "N255–H294": 1.04}, "broken_bonds_angstrom": {"N155–H156": 1.76, "Si197–N242": 2.77, "Si207–N255": 3.1}}, {"eV_higher": 1.12, "net_spin_moment_mu_B": 1, "new_bonds_angstrom": {"N173–Si212": 1.84, "Si198–H293": 1.5, "Si225–N247": 1.77, "Si225–H294": 1.44}, "broken_bonds_angstrom": {"Si212–N247": 3.43, "Si225–N275": 2.81}}, {"eV_higher": 1.43, "net_spin_moment_mu_B": 1, "new_bonds_angstrom": {"Si198–Si202": 2.53, "Si225–H294": 1.46, "N238–H293": 1.02}}, {"eV_higher": 1.67, "net_spin_moment_mu_B": 1, "new_bonds_angstrom": {"Si198–H293": 1.47, "Si202–Si225": 2.64, "Si223–N250": 2.09, "Si228–H294": 1.52}}]}, "charge −1": {"HSE06": [{"eV_higher": 0.33, "net_spin_moment_mu_B": 0, "new_bonds_angstrom": {"Si198–H293": 1.47, "Si202–Si225": 2.61, "Si228–H294": 1.52}}], "r²SCAN": [{"eV_higher": 0.29, "net_spin_moment_mu_B": 0, "new_bonds_angstrom": {"Si198–H293": 1.47, "Si202–Si225": 2.61, "Si228–H294": 1.51}}, {"eV_higher": 0.67, "net_spin_moment_mu_B": 0, "new_bonds_angstrom": {"Si198–Si202": 2.48, "Si198–H293": 1.64, "Si225–H293": 1.8, "Si225–H294": 1.51}}, {"eV_higher": 0.71, "net_spin_moment_mu_B": 0, "new_bonds_angstrom": {"N169–Si231": 1.81, "H170–H293": 0.74, "Si198–Si202": 2.52, "Si225–H294": 1.44}, "broken_bonds_angstrom": {"N155–Si231": 3.12, "N169–H170": 2.76}}, {"eV_higher": 1.97, "net_spin_moment_mu_B": 0, "new_bonds_angstrom": {"Si198–Si202": 2.35, "Si202–H294": 1.52, "N253–H293": 1.03}}]}}, "charges_tried_and_not_held_with_the_passivant": {"HSE06": {"−2": "an electron lay in the stack's own empty states, wholly or in part"}, "r²SCAN": {"−2": "an electron lay in the stack's own empty states, wholly or in part", "−3": "an electron lay in the stack's own empty states, wholly or in part"}}, "run_times": ["r²SCAN relaxation in our DFT code, 45 runs (291 to 293 atoms): 60 to 984 s each on 16 vCPUs (AMD EPYC, Intel Xeon).", "search of the defect's forms with the learned potential PET-MAD, 7 runs (291 to 293 atoms): 298 to 492 s each on 16 vCPUs (AMD EPYC, Intel Xeon).", "r²SCAN single point with a search for lower states in our DFT code, 8 runs (291 to 293 atoms): 124 to 381 s each on 16 vCPUs (AMD EPYC, Intel Xeon).", "r²SCAN rough single points on the proposed forms in our DFT code, 21 runs (291 to 293 atoms): 46 to 340 s each on 16 vCPUs (AMD EPYC, AMD EPYC 9755, Intel Xeon, Intel Xeon 6975P-C, Intel Xeon Platinum 8375C).", "relaxations with a learned potential, and not DFT, 28 runs (291 to 293 atoms): 5 to 30 s each on one shared H100.", "HSE06 relaxation in our DFT code, 3 runs (291 to 292 atoms): 461 to 520 s each on 16 vCPUs (AMD EPYC, Intel Xeon).", "HSE06 single point with a search for lower states in our DFT code (292 atoms): 599 s on 32 vCPUs (AMD EPYC).", "HSE06 relaxation in our DFT code (291 atoms): 419 s on 32 vCPUs (AMD EPYC).", "HSE06 relaxation in our DFT code, 4 runs (291 to 293 atoms): 15 to 27 s each on one H200.", "HSE06 single point with a search for lower states in our DFT code, 6 runs (291 to 293 atoms): 36 to 49 s each on one H200.", "r²SCAN relaxation in our DFT code, 77 runs (292 to 293 atoms): 11 to 38 s each on one H100.", "r²SCAN single point with a search for lower states in our DFT code, 8 runs (293 atoms): 12 to 17 s each on one H100.", "HSE06 relaxation in our DFT code, 10 runs (293 atoms): 18 to 34 s each on one H100.", "HSE06 single point with a search for lower states in our DFT code, 7 runs (293 atoms): 38 to 46 s each on one H100.", "HISS single point with a search for lower states in our DFT code, 3 runs (291 atoms): 50 to 60 s each on one H200.", "HISS single point with a search for lower states in our DFT code (292 atoms): 620 s on 32 vCPUs (AMD EPYC).", "TASK single point with a search for lower states in our DFT code, 4 runs (291 to 292 atoms): 135 to 376 s each on 16 vCPUs (AMD EPYC, Intel Xeon).", "HISS single point with a search for lower states in our DFT code, 5 runs (293 atoms): 52 to 84 s each on one H100.", "TASK single point with a search for lower states in our DFT code, 5 runs (293 atoms): 13 to 18 s each on one H100.", "r²SCAN displacements of hydrogen in our DFT code (293 atoms): 1,434 s on 16 vCPUs (Intel Xeon 6975P-C)."]}